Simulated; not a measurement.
{"formula": "La2AcSb3", "space_group": "Immm", "property": "band gap", "method": {"name": "HSE06, without phonons or spin–orbit coupling, but for the values that name the coupling", "program": "dft", "known_error": "In our tests HSE06 closed several narrow gaps, of up to 0.3 eV, and an optical one of 0.75 eV. A zero can also be false where the real crystal has a lower symmetry."}, "caution": "The crystal's structure or ground state is in some doubt; see the notes after the results.", "structure": {"cell": {"a": 4.675, "b": 6.621, "c": 14.027}, "sites": [["La", "4i", 0, 0, 0.334], ["Ac", "2a", 0, 0, 0], ["Sb", "2d", 0.5, 0, 0.5], ["Sb", "4j", 0.5, 0, 0.172]], "relaxed_in": "r²SCAN+rVV10", "starting_structure": "a calculated one from the Alexandria database"}, "values": {"band_gap_eV": 0.0, "band_gap_with_spin_orbit_eV": 0.0}, "ground_state": {"method": "r²SCAN+rVV10", "program": "dft", "energy_above_hull_meV_per_atom": 9, "band_gap_eV": 0.0, "band_gap_with_spin_orbit_eV": 0.0, "magnetic_order": "none"}, "notes_on_the_results": {"notes": ["The valence and conduction bands overlap, by at least 0.19 eV.", "When HSE06 is made self-consistent with spin–orbit coupling, any gap is still under 0.05 eV.", "The remaining notes are on the crystal's structure and ground state.", "The ground state's bands, in r²SCAN+rVV10, touch or overlap only slightly, and that functional can close a real gap.", "Spin–orbit coupling takes the ground state's density of states at the Fermi level from 0.05 to 0.08 per eV per atom."]}, "run_times": {"this_property": ["HSE06 single point with band energies (6 atoms, 72 k-points, bands at 3 k-points): 37 s on 16 vCPUs (Intel Xeon).", "HSE06+SOC single point (6 atoms, 72 k-points): 1.7 h on 32 vCPUs (Intel Xeon).", "Together these used 55 vCPU-hours."]}}